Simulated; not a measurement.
{"formula": "La3YCu2O8", "space_group": "P4mm", "property": "band gap", "method": {"name": "HSE06, without phonons or spin–orbit coupling", "program": "dft", "known_error": "In our tests on nine magnetic oxides of copper, HSE06's gap was always wider than the measured one, by 1.4 eV on average."}, "notes": ["Whether the gap is direct is judged in the zone of the magnetic cell, which is twice as large as the crystal's primitive cell and folds its bands.", "The remaining notes are on the crystal's structure and ground state.", "r²SCAN can choose the wrong magnetic order, or give one to a crystal that really has none."], "structure": {"cell": {"a": 3.952, "c": 12.393}, "sites": [["La", "1a", 0, 0, 0], ["La", "1a", 0, 0, 0.3035], ["La", "1b", 0.5, 0.5, 0.5125], ["Y", "1b", 0.5, 0.5, 0.8048], ["Cu", "1a", 0, 0, 0.6671], ["Cu", "1b", 0.5, 0.5, 0.1518], ["O", "2c", 0.5, 0, 0.1515], ["O", "2c", 0.5, 0, 0.4078], ["O", "2c", 0.5, 0, 0.665], ["O", "2c", 0.5, 0, 0.8953]], "relaxed_in": "r²SCAN", "starting_structure": "a guess, made by putting other elements into another crystal's structure, and relaxing or resizing it with learned potentials"}, "values": {"band_gap_eV": 2.17, "gap_type": "indirect", "least_direct_gap_eV": 2.61, "sizes_of_the_largest_moments_within_atomic_spheres_μB": {"Cu": 0.66}}, "ground_state": {"method": "r²SCAN", "program": "dft", "energy_above_hull_meV_per_atom": 17, "band_gap_eV": 0.11, "magnetic_order": "antiferromagnetic"}, "run_times": {"this_property": ["HSE06 single point with band energies, 4 runs (28 atoms, 16 k-points, spin-polarised): from 1.9 min (bands at 3 k-points) to 3.4 min (bands at 8 k-points) on 16 vCPUs (AMD EPYC), summing to 11 min."]}}